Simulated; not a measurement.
{"formula": "Sc3Ag2Au", "space_group": "P4/mmm", "property": "optical response and colour of a metal", "method": {"name": "r²SCAN", "program": "dft", "known_error": "In our tests on 21 metals, its reflectance near 633 nm missed the measured one by 4 percentage points in the median, but by 19 to 28 in copper, TiN and AuAl₂, and in an earlier test by 38 in VN."}, "notes": ["The spectrum is that of independent particles, without local fields or spin–orbit coupling. The free electrons' damping isn't calculated, but taken as 0.1 eV. The transitions between bands are smeared by 0.1 eV, and their lifetimes, which would smooth peaks and dips, are left out.", "A reflectance is a flat surface's at normal incidence, and the colour is that of its mirror reflection in daylight. They and ε are means over polarisations. The film is free-standing and has that mean ε, and the sunlight is AM1.5G. The sphere is far smaller than the wavelength, and a value for a range is a mean over photon energy. The dip is the lowest clear local minimum from 390 to 750 nm, and its place is only rough.", "r²SCAN puts the filled d bands of Ag too high, so any transitions from them begin too low, in a true metal by some tenths of an eV.", "The lowest plasmon is taken as the first energy at which ε₁ rises through zero with an ε₂ under 2, or under 5 if that zero is sharp. The strongest peak of energy loss can lie far higher. Over 8 eV ε₁ often grazes zero, so the plasmon can be many eV wide, and another zero could have counted. Its energy hasn't been tested against measurement."], "structure": {"cell": {"a": 3.409, "c": 10.181}, "sites": [["Sc", "1a", 0, 0, 0], ["Sc", "2g", 0, 0, 0.3372], ["Ag", "2h", 0.5, 0.5, 0.1674], ["Au", "1d", 0.5, 0.5, 0.5]], "relaxed_in": "r²SCAN", "starting_structure": "a calculated one from the Alexandria database"}, "values": {"unscreened_plasma_energy_of_free_electrons_eV": 5.22, "least_unscreened_plasma_energy_over_polarisations_eV": 4.83, "polarisation_of_plasmon_and_onset": "across c", "lowest_plasmon_eV": 11.18, "interband_onset_eV": null, "reflectance_percent": {"450 nm": 36, "550 nm": 29, "633 nm": 46, "650 nm": 49}, "permittivity_at_633_nm": {"ε1": -2.7, "ε2": 5.8}, "dip_in_reflectance": {"wavelength_nm": 530, "reflectance_percent": 28}, "interband_ε2": {"0.5 eV": 67, "0.75 eV": 21, "1 eV": 8.4, "1.25 eV": 6.4, "1.5 eV": 7.0, "2 eV": 5.3, "3 eV": 7.9, "5 eV": 6.8}, "plasmonic_quality_−ε1/ε2_at_633_nm": 0.46, "colour_CIELAB": {"L*": 64, "a*": 15, "b*": -3, "C*": 15}, "sunlight_absorbed_by_an_opaque_piece_percent": 41, "daylight_through_a_10_nm_film_percent": 56, "width_of_hyperbolic_range_eV": 0.0, "absorption_of_a_small_sphere_in_water_um2_per_um3": {"400 to 700 nm": 27, "700 to 1350 nm": 10}, "mean_interband_ε2_from_800_to_2500_nm": 17}, "ground_state": {"method": "r²SCAN", "program": "dft", "energy_above_hull_meV_per_atom": 34, "magnetic_order": "none"}, "notes_on_the_results": {"notes": ["The free electrons' plasma energy is 5.22 eV (5.4 across c and 4.8 along c). The plasmon is given for light polarised across c, where the crystal conducts best. That polarisation's ε₁ first rises through zero at 2.17 eV, but with an ε₂ of 5.2 that is too damped to count as a plasmon. The lowest zero that is sharp, or has little loss, is the plasmon at 11.18 eV.", "Up to 8 eV, the mean ε₂ of the transitions between bands has local peaks of 8.5 at 2.8 eV and 13 at 6.1 eV. For light polarised across c, the ε₂ of the transitions between bands is already over 1 at 0.3 eV, the lowest energy that is looked at, so no onset is given. A clear window, in which it stays under 1 just above the plasmon, is looked for only where the plasmon lies under 5 eV.", "Between 0.5 and 5 eV, a small sphere of it in water absorbs with its most prominent peak at 2.00 eV, where its cross-section for each volume is 36 μm² per μm³ and ε is −2.3 + 5.6i for the polarisation that absorbs most. The sphere's plasmon needs ε₁ near −3.5 and a small ε₂."]}, "run_times": {"this_property": ["r²SCAN single point with independent-particle optics (6 atoms, 486 k-points, 98 bands, k·p interpolation between the k-points): 53 s on 4 vCPUs (AMD EPYC)."]}}